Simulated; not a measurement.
{"step": "Ir(C2H4)2(acac)* + O* → Ir(C2H4)2* + CH3C(O)2CHC(CH3)O*", "covered_by": "O*, 14 in the cell, or 7.7 a nm²", "abbreviations": {"acac": "acetylacetonate, C5H7O2"}, "face": "Ir(211)", "about": "Part of a network of reactions for the thermal atomic layer deposition of Ir on itself. The slab was cut from the crystal at rev-vdW-DF2's lattice (a = 3.859 Å), and is 8.5 Å thick, with its lowest 50% of atoms held. It has (111) terraces three atoms wide, between (100) steps. In rev-vdW-DF2's tests of this slab with Cl, CO and an adatom, a finer k-mesh than the energies' moved an energy of adsorption by up to 0.008 eV (0.4%), a wider cell (where the site was the same) by 0.009 eV (0.5%), and more held layers by 0.02 eV (1.2%), where the percentages are of those energies' mean size.", "method": "Plane-wave PAW DFT in our DFT code. rev-vdW-DF2 made the structures and vibrations, from starts that learned potentials proposed, and r²SCAN+rVV10, optB88-vdW and RPBE are single points on those structures. optB88-vdW is close kin to rev-vdW-DF2, so their agreement shows little. RPBE has no dispersion, so it binds large fragments too weakly, to the slab and to each other. A star marks what is adsorbed. Energies are electronic, with no zero-point energy unless they say so. PET-MAD ran with D3 dispersion. The slab is Ir120, with its lowest 60 atoms held, in a cell of 1.82 nm² by 27.5 Å, with a dipole correction. Its k-mesh is 2×2 shifted for structures and 2×2 shifted for energies, which are extrapolated from a Gaussian smearing of 0.2 eV. Each energy had a search for lower electronic states. rev-vdW-DF2's also tested for a magnet, and the other methods have spin only where it found one. In a bond or a structure the slab's atoms are marked (s) and the layer's (l), and z is from the slab's highest atom under the layer alone. Atoms count as bonded within 1.22 times the sum of their covalent radii plus 0.1 Å, and hollows of different stacking aren't told apart. Wavenumbers are with the slab held still, so by the reduced mass the stretch of a bond to one of its atoms is too low, by up to about half where that atom is much the lighter. The layer is held still too, so the stretch of a heavy atom's bond to one of its light atoms can be several times too low. The layer's copies are spectators, and whatever the equation names is added to them. Every structure has that same count, which stay whole on the slab but are arranged anew, and its energy is taken against the layer alone, as its own search arranged it, which needn't be the lowest way. What is added can squeeze the spectators into the rest of a small cell, which can cost more than on a wide face at this coverage. Only a metal atom that is added, bare or in a complex, may bond to spectators, and not if one of its ligands is their like. Any other bond to one counts as another species, and so as another step. Whether such a layer would form, or last at a process's temperature, isn't tested here. Each reactant and product is at its lowest found, in a cell of its own with the whole layer. But Ir(C2H4)2(acac)* was sought by landing the free molecule, so a lower form may lie behind a barrier. A path may pass through such a form, and the values still count from the given one.", "the_layer_alone_in_rev-vdW-DF2": {"copies_by_their_bonds": {"O to 2 Ir": 10, "O to 3 Ir": 4}}, "search": "The learned potential PET-MAD began 64 scans, tried tops in 80 further arrangements of the spectators, and refined the lowest. DFT tried 3 of its lowest paths, and a lower one may exist. Moves between sites, of the spectators too, are taken to be faster than the step.", "known_errors": ["Against 15 barriers of small molecules on Ru, Rh, Ir and NiAl, derived from measurements (three are those of functionals that match molecular beams, one of them RPBE), the mean absolute error was 0.41 eV (46% of the mean size) in rev-vdW-DF2, 0.50 (55%) in r²SCAN+rVV10, 0.35 (39%) in optB88-vdW and 0.16 (18%) in RPBE. On average rev-vdW-DF2 put the 7 from the gas 0.56 eV (77%) too low, the 5 splittings on the surface 0.29 eV (31%) too low and the 3 recombinations 0.28 eV (22%) too high. In rev-vdW-DF2, 29 differences between them of over 0.2 eV (0.87 on average) were 58% off, and 86% had the right sign. So rev-vdW-DF2 missed our pass mark (0.2 eV and 25%, with differences under 50% off and 85% right in sign). RPBE met it. Trends between faces are barely tested. No measured case had a halogen, a precursor or a large ligand, or was on Mo or a silicide.", "In all 26 whole reactions that were checked against tabulated enthalpies (of metal halides, carbonyls and RuO₄), all four methods put the way from the gaseous precursor to the film too far uphill, by a mean 1.6 to 1.9 eV a molecule (47% to 57% of the mean size). Their spread doesn't show this error, and how it's shared among the steps is unknown.", "That check is of clean faces. Among spectators only two values were checked, water's binding among O on Ru and CO's barrier to burning among O on Rh (with 0.44 of a layer, against the measured 0.5), and the mean absolute error was 0.18 eV (20% of the mean size) in rev-vdW-DF2, 0.33 (37%) in r²SCAN+rVV10, 0.18 (21%) in optB88-vdW and 0.27 (30%) in RPBE. These are too few for a pass.", "A lower arrangement may exist. A fragment that is no step's reactant has seldom had such a start.", "Of 161 random states and tops on covered faces, a search twice as long from another seed found one lower by over 0.1 eV for 29 (18%), by 1.12 eV at most, and only a higher one for 25. It found one for 1 of the 2 that had none.", "In 14 random cases with no spin in the narrower cells, VASP's r²SCAN+rVV10 gave the saddles' heights over their two ends within 0.008 eV of this program's on average (1.0% of their mean size), and 0.04 eV at worst."], "outcome": "On the lowest proposed path DFT couldn't converge this step's saddle, so the barrier is only an estimate, which may be too high or too low. The top is no stationary point: DFT relaxed it with its reacting coordinates held where PET-MAD's path was highest, and with springs on any other bond within the adsorbate that was about to part. ", "in_rev-vdW-DF2": {"apart": {"Ir(C2H4)2(acac)*": "Ir to 1 Ir; Ir to a spectator's O", "O*": "O to 3 Ir"}, "at_the_top": {"bonds_to_the_slab_Å": {"Ir1–Ir(s)": [2.79, 3.03], "O19–Ir(s)": [2.15], "C20–Ir(s)": [2.2], "C22–Ir(s)": [2.12], "O27–Ir(s)": [2.15], "O28–Ir(s)": [2.05, 2.06, 2.08]}, "own_bonds_Å": {"Ir1–C2": 2.12, "Ir1–C5": 2.14, "C2–C5": 1.42, "Ir1–C8": 2.14, "Ir1–C11": 2.14, "C8–C11": 1.42, "C14–C18": 1.49, "C18–O19": 1.27, "C18–C20": 1.45, "C20–C22": 1.47, "C22–C23": 1.51, "Ir1–O27": 2.1, "C22–O27": 1.38}, "bader_charge_e": -0.59, "bader_charges_e": {"Ir1": 0.55, "C2": -0.07, "C5": -0.08, "C8": -0.07, "C11": -0.07, "C14": 0.01, "C18": 0.81, "O19": -1.05, "C20": -0.12, "C22": 0.46, "C23": 0.03, "O27": -1.0, "O28": -0.76}, "work_function_eV": {"the_layer_alone": 6.82, "with_it": 5.14}, "wavenumbers_cm-1": "35 47 56 68 97 106 121 133 144 157 169 178 207 233 253 270 273 286 293 337 343 346 401 408 424 437 472 473 498 502 534 594 643 715 747 797 802 809 870 892 909 912 956 971 980 992 995 1006 1007 1021 1102 1174 1175 1184 1199 1207 1214 1333 1348 1361 1399 1409 1417 1419 1424 1428 1469 1484 1494 2919 2940 3006 3007 3025 3032 3040 3046 3060 3065 3078 3107 3119 3129 3136", "to_the_nearest_spectators_Å": ["H3–O(l) 2.05", "H24–O(l) 2.12", "H7–O(l) 2.37"]}}, "notes": ["Some of the clean face's values are from a cell of another width.", "The clean face's top is no saddle.", "The two faces' tops are bound in unlike ways, so their difference includes a change of path."], "doubts": ["Some of these results are doubtful; see the notes after them."], "notes_on_the_results": {"doubts": ["On PET-MAD 16 of 112 starts of Ir(C2H4)2(acac)* on the clean face broke up, so it may split as it lands. Its state is only the lowest that stayed whole.", "Another path has a saddle in rev-vdW-DF2, at +0.65 eV from this top."]}, "run_times": ["a search for a fragment's layers with the learned potential PET-MAD (158 atoms): 4,424 s on 16 vCPUs (AMD EPYC).", "anneals by molecular dynamics, and relaxations with a learned potential, and not DFT (134 atoms): 85 s on one shared H100.", "relaxations with a learned potential, and not DFT (134 atoms): 1 s on one shared H100.", "rev-vdW-DF2 relaxation of a slab in our DFT code, 4 runs (134 atoms): 183 to 268 s each on 16 vCPUs (AMD EPYC, Intel Xeon).", "rev-vdW-DF2 single point on a slab in our DFT code, with a search for lower electronic states, 4 runs (134 to 162 atoms): 111 to 1,371 s each on 16 vCPUs (AMD EPYC, Intel Xeon).", "a search for a fragment's poses with the learned potential PET-MAD (147 atoms): 2,318 s on 16 vCPUs (AMD EPYC).", "a search for a step's saddles with the learned potential PET-MAD, 2 runs (148 to 162 atoms): 9,278 to 10,893 s each on 16 vCPUs (AMD EPYC, Intel Xeon).", "a search for a fragment's poses among spectators with the learned potential PET-MAD (161 atoms): 1,861 s on 16 vCPUs (AMD EPYC).", "rev-vdW-DF2 search for a saddle and its ends in our DFT code, with the learned potential PET-MAD choosing the steps (162 atoms): 17,897 s on 16 vCPUs (Intel Xeon).", "r²SCAN+rVV10 single point on a slab in our DFT code, with a search for lower electronic states, 2 runs (134 to 162 atoms): 696 to 823 s each on 16 vCPUs (Intel Xeon).", "optB88-vdW single point on a slab in our DFT code, with a search for lower electronic states, 2 runs (134 to 162 atoms): 332 to 488 s each on 16 vCPUs (Intel Xeon).", "RPBE single point on a slab in our DFT code, with a search for lower electronic states, 2 runs (134 to 162 atoms): 224 to 313 s each on 16 vCPUs (Intel Xeon).", "rev-vdW-DF2 force constants of an adsorbate by finite differences in our DFT code, 5 runs (162 atoms): 2,061 to 3,534 s each on 16 vCPUs (Intel Xeon)."]}